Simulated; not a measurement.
{"formula": "Fe2MnSi", "space_group": "Fm-3m", "property": "altermagnetism and spin splitting", "method": {"name": "r²SCAN", "program": "dft", "known_error": "Its classing of a given order agreed with a second analysis for all 137 antiferromagnets in our tests, so it is as sure as the calculated order and structure."}, "notes": ["The remaining notes are on the crystal's structure and ground state.", "A real form can lie above another if it is made at high pressure or temperature. DFT can also misrank two forms, as r²SCAN puts rutile above anatase, and hcp Co above bcc.", "r²SCAN puts the magnetic metals Cr, Fe and Co too low in energy beside many of their compounds, so one that has been made can seem unstable, most of all where that element is among its competing phases.", "r²SCAN can give a metal moments that are too large, or that the real one lacks, and can choose the wrong order."], "caution": "The crystal's structure or ground state is in some doubt; see the notes after the results.", "structure": {"cell": {"a": 5.57}, "sites": [["Fe", "8c", 0.25, 0.25, 0.25], ["Mn", "4a", 0, 0, 0], ["Si", "4b", 0.5, 0.5, 0.5]], "relaxed_in": "r²SCAN", "starting_structure": "a calculated one from the Materials Project"}, "values": {"is_altermagnet": false, "largest_spin_moment_within_a_sphere_μB": 2.76}, "ground_state": {"method": "r²SCAN", "program": "dft", "energy_above_hull_meV_per_atom": 84, "magnetic_order": "antiferromagnetic"}, "notes_on_the_results": {"notes": ["In the calculated order, spins are opposed in 1/4 of the Fe–Mn pairs at 2.41 Å and in half of the Fe–Fe pairs at 2.78 Å. The real crystal's pattern can be another.", "It isn't an altermagnet, since a translation takes one spin's atoms to the other's, which makes the two spins' bands the same at every k-point. None of the orders that were searched is one.", "The remaining notes are on the crystal's structure and ground state.", "Another structure of this formula, one built by analogy with a form of Fe₂CoSi, in space group F-43m, lies 6 meV per atom below the crystal.", "In its magnetic order, a distortion strains the crystal by up to 0.4% and shifts atoms by up to 0.03 Å, which is averaged out in the structure that is given."]}}